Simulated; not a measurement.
{"formula": "Ti3Cr8Al", "space_group": "R3m", "property": "electric field gradients and quadrupole couplings", "method": {"name": "r²SCAN", "program": "dft", "known_error": "In our tests on 74 crystals, 83 quadrupole couplings of various elements lay typically 10% from the measured ones, and within 25% four times in five, though small ones can be far off."}, "notes": ["The gradients are for atoms at rest. Vzz is the tensor's principal value of largest size. A coupling is the size of eQVzz/h, for the isotope's tabulated quadrupole moment Q (Stone, IAEA, INDC(NDS)-0833, 2021). A site's number counts its element's sites in the structure's order.", "The remaining notes are on the crystal's structure and ground state.", "r²SCAN puts the magnetic metals Cr, Fe and Co too low in energy beside many of their compounds, so one that has been made can seem unstable, most of all where that element is among its competing phases."], "caution": "Some of these results are doubtful; see the notes after them.", "values": {"sites": {"Ti1": {"Vzz_1e21_V_per_m2": -0.63, "asymmetry": 0.0, "isotope": "49Ti", "quadrupole_coupling_size_MHz": 3.76, "highest_NQR_line_MHz": 0.806}, "Ti2": {"Vzz_1e21_V_per_m2": -0.17, "asymmetry": 0.0, "isotope": "49Ti", "quadrupole_coupling_size_MHz": 1.04, "highest_NQR_line_MHz": 0.223}, "Ti3": {"Vzz_1e21_V_per_m2": 0.75, "asymmetry": 0.0, "isotope": "49Ti", "quadrupole_coupling_size_MHz": 4.46, "highest_NQR_line_MHz": 0.956}, "Cr1": {"Vzz_1e21_V_per_m2": -1.88, "asymmetry": 0.0, "isotope": "53Cr", "quadrupole_coupling_size_MHz": 6.82, "highest_NQR_line_MHz": 3.41}, "Cr2": {"Vzz_1e21_V_per_m2": -1.54, "asymmetry": 0.0, "isotope": "53Cr", "quadrupole_coupling_size_MHz": 5.59, "highest_NQR_line_MHz": 2.8}, "Cr3": {"Vzz_1e21_V_per_m2": 1.7, "asymmetry": 0.69, "isotope": "53Cr", "quadrupole_coupling_size_MHz": 6.17, "highest_NQR_line_MHz": 3.32}, "Cr4": {"Vzz_1e21_V_per_m2": 2.32, "asymmetry": 0.96, "isotope": "53Cr", "quadrupole_coupling_size_MHz": 8.41, "highest_NQR_line_MHz": 4.8}, "Al": {"Vzz_1e21_V_per_m2": -0.1, "asymmetry": 0.0, "Vzz_axis": "along c (towards a neighbouring Ti)", "isotope": "27Al", "quadrupole_coupling_size_MHz": 0.356, "highest_NQR_line_MHz": 0.107}}}, "structure": {"cell": {"a": 4.802, "c": 23.561}, "sites": [["Ti", "3a", 0, 0, 0], ["Ti", "3a", 0, 0, 0.1255], ["Ti", "3a", 0, 0, 0.501], ["Cr", "3a", 0, 0, 0.3137], ["Cr", "3a", 0, 0, 0.812], ["Cr", "9b", 0.167, 0.833, 0.3957], ["Cr", "9b", 0.1671, 0.8329, 0.8966], ["Al", "3a", 0, 0, 0.6255]], "relaxed_in": "r²SCAN", "starting_structure": "a calculated one, made by putting other elements into a structure from the Materials Project or the Crystallography Open Database and relaxing it with the learned potential PET-OMat"}, "ground_state": {"method": "r²SCAN", "program": "dft", "energy_above_hull_meV_per_atom": 202, "magnetic_order": "none"}, "notes_on_the_results": {"notes": ["By Löwdin's projections, Al's p orbital along the axis of Vzz holds 0.87 electrons, and the two across it 0.86 each on average. These counts move charge from anions to cations, so they compare only between sites with like neighbours, and to about 0.03 electron. In our tests an imbalance of under 0.2 electron followed the gradient poorly.", "At Ti1, Ti2, Ti3, Cr1, Cr2, Cr3 and Cr4, a coarser mesh of k-points may change the gradient by up to a quarter, or by 0.04 × 10²¹ V/m² where it is small.", "Where the asymmetry is near 1, Vzz's sign and axis say little."]}, "run_times": {"this_property": ["r²SCAN single point with electric field gradients (12 atoms, 1,323 k-points): 21 s on 16 vCPUs (AMD EPYC).", "r²SCAN single point with electric field gradients (12 atoms, 500 k-points): 38 s on 4 vCPUs (AMD EPYC).", "r²SCAN single point (12 atoms, 500 k-points): 68 s on 4 vCPUs (AMD EPYC).", "Together these used 13 vCPU-minutes."]}}